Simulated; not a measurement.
{"formula": "Mn3Pd7Cu2", "space_group": "Fmmm", "property": "Bader charges", "method": {"name": "r²SCAN, with Bader's analysis of the density", "program": "our DFT code", "known_error": "In our tests on over 100 crystals, our DFT code's and VASP's mean charges of an element differed by 0.01 e in the median, and by about 0.3 e at most, in perchlorates, where our DFT code's match a calculation with all the electrons."}, "notes": ["Sites are numbered by element in the order of the structure's list, and are given only where an element's atoms differ by 0.05 e or more.", "A Bader charge is not an oxidation state: in a salt it's usually smaller, and in an alloy it also counts how the atoms share the space.", "Our own script averages the atoms' charges, and gives any maximum of the density on a bond between two like atoms of a non-metal or metalloid to those atoms.", "Electrons between the atoms, as in an electride, count as an atom's unless the density has a maximum there.", "The remaining notes are on the crystal's structure and ground state.", "A non-collinear magnetic order, of which none was calculated, may be lower.", "r²SCAN can give a metal moments that are too large, or that the real one lacks, and can choose the wrong order."], "structure": {"cell": {"a": 5.657, "b": 7.151, "c": 17.047}, "sites": [["Mn", "4a", 0, 0, 0], ["Mn", "8i", 0, 0, 0.3329], ["Pd", "4b", 0, 0, 0.5], ["Pd", "8f", 0.25, 0.25, 0.25], ["Pd", "16j", 0.25, 0.25, 0.0865], ["Cu", "8i", 0, 0, 0.1676]], "relaxed_in": "r²SCAN", "starting_structure": "a calculated one from the Alexandria database"}, "values": {"mean_charges_e": {"Mn": 0.94, "Pd": -0.44, "Cu": 0.12}, "charges_of_unlike_sites_e": {"Pd1": -0.29, "Pd2": -0.5, "Pd3": -0.44}, "mean_basin_volumes_Å3": {"Mn": 10.8, "Pd": 16.6, "Cu": 12.0}}, "ground_state": {"method": "r²SCAN", "program": "our DFT code", "energy_above_hull_meV_per_atom": 31, "magnetic_order": "antiferromagnetic"}, "run_times": {"this_property": ["Our DFT code, r²SCAN single point with Bader charges (24 atoms, 324 k-points, spin-polarised): 5.0 min on 16 vCPUs (AMD EPYC)."]}}